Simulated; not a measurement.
{"formula": "Mo3Ni3C", "space_group": "Fd-3m", "property": "Raman spectrum", "method": {"name": "harmonic modes at Γ, from force constants by displacements in r²SCAN", "program": "The DFT code, with our own scripts for the modes and their symmetries", "known_error": "In our tests on 8 metals, half of 23 measured Raman lines were met within 2.1%, but three were 13 to 15% off."}, "notes": ["The lines' areas aren't calculated.", "Scattering by magnons is left out.", "The k-points can move a metal's low modes far: in our tests a denser mesh raised one by half in one metal, and made a large imaginary one real in another."], "caution": "Some of these results are doubtful; see the notes after them.", "structure": {"origin_choice": 2, "cell": {"a": 10.99}, "sites": [["Mo", "48f", 0.4197, 0.125, 0.125], ["Ni", "16c", 0, 0, 0], ["Ni", "32e", 0.2081, 0.2081, 0.2081], ["C", "16d", 0.5, 0.5, 0.5]], "relaxed_in": "r²SCAN", "starting_structure": "a calculated one from the Materials Project"}, "values": {"lines_allowed_by_symmetry": 9, "strongest_line_cm-1": null, "strongest_line_percent_of_area": null, "strongest_line_efficiency_1e-9_per_cm_per_sr": null, "total_efficiency_1e-9_per_cm_per_sr": null, "lines": [{"frequency_cm-1": 125, "symmetry": "A1g", "kinetic_energy_and_motion": "Mo 100%"}, {"frequency_cm-1": 125, "symmetry": "T2g", "kinetic_energy_and_motion": "Mo 89%"}, {"frequency_cm-1": 145, "symmetry": "Eg", "kinetic_energy_and_motion": "Mo 93%"}, {"frequency_cm-1": 160, "symmetry": "T2g", "kinetic_energy_and_motion": "Mo 63%, Ni 37%"}, {"frequency_cm-1": 221, "symmetry": "T2g", "kinetic_energy_and_motion": "Ni 57%, Mo 43%"}, {"frequency_cm-1": 232, "symmetry": "T2g", "kinetic_energy_and_motion": "Mo 76%, Ni 24%"}, {"frequency_cm-1": 236, "symmetry": "A1g", "kinetic_energy_and_motion": "Ni 100%"}, {"frequency_cm-1": 240, "symmetry": "Eg", "kinetic_energy_and_motion": "Ni 93%"}, {"frequency_cm-1": 247, "symmetry": "T2g", "kinetic_energy_and_motion": "Ni 72%, Mo 28%"}], "optical_modes_by_where_symmetry_allows_them": {"Raman": "2A1g + 2Eg + 5T2g", "infrared": "8T1u", "neither Raman nor infrared": "4A2u + 4Eu + 3T1g + 5T2u"}}, "ground_state": {"method": "r²SCAN", "program": "dft", "energy_above_hull_meV_per_atom": 45, "magnetic_order": "ferromagnetic", "kind_of_order_is_decided_in_this_method": false}, "notes_on_the_results": {"notes": ["In r²SCAN the crystal has no gap, so any laser would be in resonance.", "A separate calculation of its harmonic spectrum, by frozen waves, found no imaginary mode at its own wavevectors.", "The remaining notes are on the crystal's structure and ground state.", "The magnetic order is undecided, since the lowest states are too close to rank with confidence. DFT often gives a metal weak moments that the real one lacks, so this one's may not be real."]}, "run_times": {"this_property": ["r²SCAN finite-difference Γ-point phonons with their ground state (28 atoms, 7×7×7 k-mesh, spin-polarised): 40 min on 16 vCPUs (AMD EPYC)."]}}